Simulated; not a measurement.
{"property": "how strain changes a point defect's energies", "host": "rock-salt ZrN", "formula": "ZrN", "defect": "Hf on a site of Zr", "symbol": "Hf_Zr", "method": "Plane-wave PAW DFT, in a supercell of 128 sites with 6×6×6 k-points, Methfessel–Paxton smearing of 0.2 eV and the defect's own symmetry, at 0 K and without vibrations, dispersion or spin–orbit coupling. It started on that site and was rattled and relaxed, and no other site was searched. PBEsol relaxed the atoms to 0.005 eV/Å without strain, and to 0.01 at each strain of the series. r²SCAN and RPBE each moved the atoms again, without strain. Each method has its own lattice and elastic constants, and its cutoff's middle is 510 eV in PBEsol, 570 eV in r²SCAN and 510 eV in RPBE. Each relaxed cell was searched for lower electronic states of that symmetry. A strained one starts from the unstrained structure and magnetic order, so another form may come lower under strain. Dipoles come from the stress less the perfect supercell's, averaged over the defect's own symmetry.", "known_error": "On about 4×4×4 k-points the main method (PBEsol, or RPBE in Fe, Co and Ni) missed 63 measured volumes of solutes and vacancies in elemental metals by just over 25% of their mean size on average, with every clear sign right, which narrowly fails a mark that was set beforehand. It was worst in iron and for both vacancies that were checked, whose contractions came out about twice the measured ones. No compound was checked. The series' departures from straight lines depend on the k-mesh, and are unsure.", "definitions": "Strain and stress are positive in tension. The conventional cell's a lies along x and its b in the plane of x and y, and tensors are listed as xx, yy, zz, yz, xz and xy. The elastic dipole is minus the formation energy's slope in the strain, with the atoms' chemical potentials fixed. The relaxation volume is that energy's slope in the pressure, where 1 Å³ is 6.24 meV/GPa. It's the crystal's change of volume at a fixed number of sites. An atom's listed neighbours are only its nearest, and may leave out bonds that are over about a tenth longer. Under biaxial strain the crystal is a film on the named plane with a free face, and under uniaxial stress a bar along the named direction with free sides, both by linear elasticity.", "notes": [], "host_crystal": {"space_group": "Fm-3m", "a_b_c_Å": {"PBEsol": [4.552, 4.552, 4.552], "r²SCAN": [4.586, 4.586, 4.586], "RPBE": [4.619, 4.619, 4.619]}, "volume_per_atom_Å3": {"PBEsol": 11.79, "r²SCAN": 12.06, "RPBE": 12.32}, "bulk_modulus_GPa": {"PBEsol": 269, "r²SCAN": 262, "RPBE": 237}, "elastic_constants_in_PBEsol_GPa": {"C11": 582, "C12": 112, "C44": 124}}, "structure_in_PBEsol": {"point_group_within_0.04_Å": "m-3m", "in_words": "One Hf has 6 N at 2.25 Å, and lies on a site of Zr, which in the perfect crystal has 6 neighbours at a mean 2.28 Å.", "nearest_atoms_Å": ["Hf 0.00 0.00 0.00", "N 2.25 0.00 0.00", "N 0.00 0.00 -2.25", "N 0.00 0.00 2.25", "N 0.00 -2.25 0.00", "N 0.00 2.25 0.00", "N -2.25 0.00 0.00"]}, "Bader_charges_and_volumes_in_PBEsol": "Hf +2.00 e and 11.2 Å³; the perfect host's N -1.87 e and 12.0 Å³; the perfect host's Zr +1.87 e and 11.6 Å³", "elastic_dipole_eV": {"PBEsol": [-1.2, -1.2, -1.2, 0.0, 0.0, 0.0], "r²SCAN": [-1.5, -1.5, -1.5, 0.0, 0.0, 0.0], "RPBE": [-0.9, -0.9, -0.9, 0.0, 0.0, 0.0]}, "relaxation_volume_Å3": {"PBEsol": -0.7, "r²SCAN": -0.9, "RPBE": -0.6}, "slopes_of_the_formation_energy": {"meV_per_%_of_biaxial_strain": {"(0 0 1)": {"PBEsol": 20, "r²SCAN": 23, "RPBE": 15}}, "meV_per_%_of_strain_under_uniaxial_stress": {"[1 0 0]": {"PBEsol": 8, "r²SCAN": 9, "RPBE": 6}}}, "agreement_of_the_methods": "Each of the defect's volumes and slopes has 3 methods. Of the 3 that aren't close to zero, they agree on every sign, and their range is a median 35% of the largest size.", "series_in_PBEsol": {"hydrostatic_pressure": {"volume_change_%": [-1.5, 0.0, 1.5], "pressure_GPa": [4.17, 0.0, -3.89], "defect": {"change_in_formation_energy_meV": [-19, 0, 18], "mean_distance_from_Hf_to_its_6_nearest_N_Å": [2.235, 2.246, 2.257]}}, "biaxial_strain_on_(0 0 1)": {"strain_%": [-2.0, -1.0, 0.0, 1.0, 2.0], "stress_GPa": [-14.84, -6.95, 0.0, 6.1, 11.43], "volume_change_per_unit_strain": 1.61, "defect": {"change_in_formation_energy_meV": [-44, -21, 0, 19, 37], "mean_distance_from_Hf_to_its_6_nearest_N_Å": [2.223, 2.235, 2.246, 2.258, 2.268]}}, "uniaxial_stress_along_[1 0 0]": {"strain_%": [-1.0, 0.0, 1.0], "stress_GPa": [-5.77, 0.0, 5.15], "volume_change_per_unit_strain": 0.68, "defect": {"change_in_formation_energy_meV": [-9, 0, 8], "mean_distance_from_Hf_to_its_6_nearest_N_Å": [2.241, 2.246, 2.251]}}}, "run_times": ["PBEsol relaxation, in the DFT code (128 atoms): 172 s on 32 vCPUs (AMD EPYC).", "PBEsol relaxation and search for lower states of the perfect supercell, in the DFT code (128 atoms): 114 s on 32 vCPUs (Intel Xeon).", "PBEsol relaxation and search for lower states, in the DFT code (128 atoms): 1,472 s on 32 vCPUs (Intel Xeon).", "PBEsol relaxations and searches for lower states under strain of the perfect supercell, in the DFT code, 3 runs (128 atoms): 236 to 870 s each on 32 vCPUs (AMD EPYC, Intel Xeon).", "PBEsol relaxations and searches for lower states under strain, in the DFT code, in which at least one calculation stopped for want of memory, 3 runs (128 atoms): 243 to 1,348 s each on 32 vCPUs (AMD EPYC, Intel Xeon).", "PBEsol relaxations and searches for lower states under strain, in the DFT code, 3 runs (128 atoms): 1,288 to 3,084 s each on 32 vCPUs (AMD EPYC).", "r²SCAN relaxation and search for lower states of the perfect supercell, in the DFT code (128 atoms): 167 s on 32 vCPUs (Intel Xeon).", "r²SCAN relaxation and search for lower states, in the DFT code (128 atoms): 433 s on 32 vCPUs (Intel Xeon).", "RPBE relaxation and search for lower states of the perfect supercell, in the DFT code (128 atoms): 165 s on 32 vCPUs (Intel Xeon).", "RPBE relaxation and search for lower states, in the DFT code (128 atoms): 293 s on 32 vCPUs (AMD EPYC 9755)."]}